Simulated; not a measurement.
{"formula": "Bi2NiO6", "space_group": "P4_2/mnm", "property": "lattice thermal conductivity", "of": {"temperature_K": 300}, "method": {"name": "the phonons' Boltzmann equation with three-phonon, four-phonon and isotope scattering but none by spins, and wave-like tunnelling between branches, on forces from r²SCAN+U", "program": "The DFT code, phono3py 4.13 and FourPhonon 1.3, with our own scripts for the force constants", "known_error": "In our test of r²SCAN near 300 K on 44 crystals that are bonded in three dimensions, it lay typically 13% above single crystals' measured values and 50% above polycrystals', and one in ten was off by a factor of 2. None of those was a metal or a magnet, or held hydrogen."}, "notes": ["The crystal is taken as perfectly ordered, and any mixing of its elements on one kind of site, as in a solid solution, would usually lower the conductivity, and greatly if their masses differ widely.", "The conductivity is a mean over directions, for the perfect lattice as it is at 0 K, whether or not that survives to this temperature.", "The force constants were fitted to the forces in 34 randomly displaced supercells, without the long-range forces of Born charges, for which the crystal's gap in r²SCAN+U is too narrow.", "The strongest bonds set the cubic forces' share, which says little of a loosely held atom.", "The carriers' medians are weighted by the heat that each mode carries, and that of the free path needn't be the product of the other two. These medians follow whichever modes still carry the heat, so more scattering can raise them.", "Branches are counted from the lowest at each wavevector.", "The phonons' mesh has 405 wavevectors, and a listed mode's share of the heat is that of all its equivalent wavevectors together. The modes nearest Γ also stand for the longer waves that the mesh misses, so their shares, and those of the lowest frequencies, depend on the mesh.", "Tunnelling between branches is in the conductivity, and is left out of the shares of the heat and of the medians.", "The grains' walls are taken to scatter every phonon. The values by axis within one grain have the bulk crystal's tunnelling.", "The heat capacity and the diffusivity too are the vibrations' alone.", "Wavevectors q are in the reciprocal axes of the conventional cell.", "The vibrations are calculated without spin–orbit coupling, which can shift them with such heavy atoms.", "The remaining notes are on the crystal's structure and ground state.", "In our tests on oxides of divalent Mn or Ni, the gap in r²SCAN with a U was mostly too narrow, by up to 1.8 eV.", "r²SCAN+U can choose the wrong magnetic order, or give one to a crystal that really has none."], "caution": "The crystal's structure or ground state is in some doubt; see the notes after the results.", "structure": {"cell": {"a": 4.83, "c": 9.727}, "sites": [["Bi", "4e", 0, 0, 0.3329], ["Ni", "2a", 0, 0, 0], ["O", "4f", 0.3012, 0.3012, 0], ["O", "8j", 0.309, 0.309, 0.3366]], "relaxed_in": "r²SCAN+U (U = 2.4 eV on Ni)", "starting_structure": "a calculated one from the Materials Project"}, "values": {"conductivity_W_per_m_K": 11, "conductivity_by_axis_W_per_m_K": {"a": 11, "b": 11, "c": 11}, "isotopically_pure_conductivity_W_per_m_K": 11, "conductivity_in_100_nm_grains_W_per_m_K": 6.7, "conductivity_by_axis_within_one_100_nm_grain_W_per_m_K": {"a": 7.0, "b": 7.0, "c": 6.1}, "frequency_below_which_heat_is_carried_in_100_nm_grains_cm-1": {"50%": 77, "90%": 197}, "percent_of_heat_by_the_lowest_three_branches_in_100_nm_grains": 51, "lattice_thermal_diffusivity_mm2_per_s": 4.2, "isochoric_heat_capacity_MJ_per_m3_K": 2.6, "heat_carriers": {"median_free_path_nm": 53, "median_speed_km_per_s": 2.7, "median_lifetime_ps": 17, "percent_of_heat_capacity_that_carries_half_the_heat": 1.3}, "frequency_below_which_heat_is_carried_cm-1": {"50%": 63, "90%": 155}, "percent_of_heat_by_frequency_cm-1": {"0 to 25": 7, "25 to 50": 29, "50 to 75": 27, "75 to 100": 18, "100 to 125": 6, "125 to 150": 4, "150 to 175": 3, "175 to 200": 2, "200 to 225": 1, "over 225": 4}, "percent_of_heat_by_branch": {"1": 26, "2": 17, "3": 21, "4": 8, "5": 9, "6": 2, "7 to 54": 18}, "modes_that_carry_the_most_heat": [{"branch": 3, "at": "q = (0, 0, 1/5)", "equivalent_wavevectors": 2, "frequency_cm-1": 42, "speed_km_per_s": 6.0, "lifetime_ps": 91, "percent_of_heat": 4.7}, {"branch": 3, "at": "q = (1/9, 0, 1/5)", "equivalent_wavevectors": 8, "frequency_cm-1": 56, "speed_km_per_s": 5.4, "lifetime_ps": 30, "percent_of_heat": 4.7}, {"branch": 3, "at": "q = (1/9, 0, 0)", "equivalent_wavevectors": 4, "frequency_cm-1": 35, "speed_km_per_s": 4.5, "lifetime_ps": 47, "percent_of_heat": 3.2}, {"branch": 1, "at": "q = (1/9, 0, 1/5)", "equivalent_wavevectors": 8, "frequency_cm-1": 27, "speed_km_per_s": 2.6, "lifetime_ps": 80, "percent_of_heat": 3.0}, {"branch": 1, "at": "q = (1/9, 0, 0)", "equivalent_wavevectors": 4, "frequency_cm-1": 21, "speed_km_per_s": 2.8, "lifetime_ps": 120, "percent_of_heat": 3.0}, {"branch": 1, "at": "q = (2/9, 1/9, 1/5)", "equivalent_wavevectors": 16, "frequency_cm-1": 43, "speed_km_per_s": 3.0, "lifetime_ps": 28, "percent_of_heat": 2.0}, {"branch": 2, "at": "q = (1/9, 0, 1/5)", "equivalent_wavevectors": 8, "frequency_cm-1": 36, "speed_km_per_s": 3.6, "lifetime_ps": 29, "percent_of_heat": 2.0}, {"branch": 5, "at": "q = (1/9, 0, 2/5)", "equivalent_wavevectors": 8, "frequency_cm-1": 88, "speed_km_per_s": 4.7, "lifetime_ps": 21, "percent_of_heat": 1.9}], "heat_capacity_weighted_anharmonic_linewidth_percent_of_frequency": 1.3, "cubic_forces_at_classical_thermal_displacements_percent_of_harmonic": 15, "four_phonon_percent_of_heat_carrying_phonons_scattering": 7, "tunnelling_percent_of_conductivity": 3}, "ground_state": {"method": "r²SCAN+U", "program": "dft", "energy_above_hull_meV_per_atom": 13, "magnetic_order": "antiferromagnetic"}, "notes_on_the_results": {"notes": ["The forces are those of the antiferromagnetic state that was calculated, at 0 K. Its spins or orbitals then have less symmetry than the crystal, so the fit averages the force constants over their domains, and misses the harmonic forces by 1.8%. Heat that the spins carry is left out, and so is their scattering of phonons. That scattering would lower the lattice's part, above all where the spins are disordered. In our test at 300 K, MnF₂, MnO and MnTe, and NiO and Fe₂O₃ with a U, came out at 0.7 to 1.4 times their measured conductivities, but Cr₂O₃ at 3.4 times.", "The conductivity would be 9% higher without four-phonon scattering, and 1% higher in the relaxation-time approximation.", "Our own correction for the longest sound waves, which phono3py's mesh samples poorly, gives 12% of the conductivity.", "Tunnelling isn't calculated again for the mean values without four-phonon scattering, with one isotope of each element and in grains, but is held at 0.28 W/(m K).", "By the fitted force constants, the lowest optical mode at Γ is 65 cm⁻¹, moving the atoms mostly perpendicular to c, with 96% of its kinetic energy on Bi; and the lowest mode of the waves that double the cell, at Z, is 44 cm⁻¹, moving the atoms mostly perpendicular to c, with 81% of its kinetic energy on Bi and 12% on O.", "A separate calculation of its harmonic spectrum, by frozen waves, found no imaginary mode at its own wavevectors.", "The remaining notes are on the crystal's structure and ground state.", "The ground state's band edges weren't searched for again with spin–orbit coupling, so its gap with that may be too wide."]}, "run_times": {"this_property": ["Drawing of randomly displaced supercells: 3 s on 4 vCPUs (AMD EPYC).", "r²SCAN+U single point, 36 runs (spin-polarised): from 3.2 min (108 atoms, 20 k-points) to 14 min (108 atoms, 48 k-points) on 16 vCPUs (AMD EPYC), summing to 4.3 h.", "r²SCAN+U single point, 2 runs (180 atoms, 32 k-points, spin-polarised): 12 to 14 min each on 32 vCPUs (AMD EPYC).", "phono3py and FourPhonon, phonon Boltzmann transport with three-phonon scattering and randomly sampled four-phonon processes, after a fit of force constants to given forces (18 atoms, 405 three-phonon q-points): 4.0 min on 16 vCPUs (Intel Xeon).", "Together these used 84 vCPU-hours."]}}